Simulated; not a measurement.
{"formula": "Zr3Ti2Ge3", "space_group": "P6_3/mcm", "property": "electric field gradients and quadrupole couplings", "method": {"name": "r²SCAN", "program": "dft", "known_error": "In our tests on 74 crystals, 83 quadrupole couplings of various elements lay typically 10% from the measured ones, and within 25% four times in five, though small ones can be far off."}, "notes": ["The gradients are for atoms at rest. Vzz is the tensor's principal value of largest size. A coupling is the size of eQVzz/h, for the isotope's tabulated quadrupole moment Q (Stone, IAEA, INDC(NDS)-0833, 2021)."], "caution": "Some of these results are doubtful; see the notes after them.", "structure": {"cell": {"a": 7.882, "c": 5.393}, "sites": [["Zr", "6g", 0.2522, 0, 0.25], ["Ti", "4d", "1/3", "2/3", 0], ["Ge", "6g", 0.604, 0, 0.25]], "relaxed_in": "r²SCAN", "starting_structure": "a calculated one from the Open Quantum Materials Database"}, "values": {"sites": {"Zr": {"Vzz_1e21_V_per_m2": -5.22, "asymmetry": 0.42, "isotope": "91Zr", "quadrupole_coupling_size_MHz": 22.2, "highest_NQR_line_MHz": 6.45}, "Ti": {"Vzz_1e21_V_per_m2": -1.1, "asymmetry": 0.0, "Vzz_axis": "along c (towards a neighbouring Ti)", "isotope": "49Ti", "quadrupole_coupling_size_MHz": 6.57, "highest_NQR_line_MHz": 1.41}, "Ge": {"Vzz_1e21_V_per_m2": 7.3, "asymmetry": 0.02, "isotope": "73Ge", "quadrupole_coupling_size_MHz": 34.6, "highest_NQR_line_MHz": 5.77}}}, "ground_state": {"method": "r²SCAN", "program": "dft", "energy_above_hull_meV_per_atom": 0, "magnetic_order": "none"}, "notes_on_the_results": {"notes": ["At Zr and Ge, a coarser mesh of k-points may change the gradient by up to a quarter, or by 0.04 × 10²¹ V/m² where it is small."]}, "run_times": {"this_property": ["r²SCAN single point with electric field gradients (16 atoms, 768 k-points): 15 s on 16 vCPUs (AMD EPYC).", "r²SCAN single point with electric field gradients (16 atoms, 441 k-points): 25 s on 4 vCPUs (AMD EPYC).", "Together these used 5.7 vCPU-minutes."]}}